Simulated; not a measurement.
{"material": "TiAl(101) on PtCoO₂(01−12) (delafossite structure)", "family": "metal films on ceramics with which they would react", "design": {"metal": "TiAl(101)", "substrate": "PtCoO2(01-12)"}, "interface": "TiAl(101) on PtCoO₂(01−12) (delafossite structure)", "metal_structure": "L1₀", "model": "A clean film on a clean face, at 0 K. It is strained to a common cell with at least six of its atoms to a layer, and never to a smaller one or a multiple of that, even where the two lattices match, so it usually meets the face at many different sites. The work of adhesion is the work to part them, or twice the metal's surface energy if that is less. The contact angle follows from it by the Young–Dupré equation.", "method": "r²SCAN+rVV10 with PAW at 450 eV, in the DFT code. The learned potential PET-MAD searched for the face's reconstruction and the film's placing, and DFT relaxed the lowest that it found, with the ceramic's lower half held and the film's outer layers rigid. There is no dipole correction. Each material's crystal and surface energy, and an insulator's band edges, were calculated once beforehand, and aren't among this design's timed runs.", "check_against_measurements": {"summary": "This method failed its check. On 45 pairs that would react, changes in the work of adhesion were 1.3 J/m² from those of liquid drops, mostly read at second hand, where 0.45 was allowed and predicting none gives 0.94. Under half of the large changes had the right sign. The drops' works were divided by 0.78, for temperature. A real drop lies on the products of its reaction, while this film lies on the unreacted crystal. The angle was not scored, and the height and any barrier are unchecked.", "properties": {}}, "known_limit": "There is no Hubbard U, and no spin unless the metal is a magnet, so the oxide's metal ions at the cut face may be poorly described.", "warnings": ["The film is perfectly ordered, and none of its elements is let gather at a face. Its contact angle is only formal."], "work_of_adhesion_J_per_m2": 3.83, "work_to_part_J_per_m2": 3.83, "work_to_part_before_sides_relax_J_per_m2": 4.32, "work_to_part_by_PET_MAD_J_per_m2": 3.3, "contact_angle_degrees": 29, "metal_surface_energy_J_per_m2": 2.05, "ceramic_surface_energy_mean_of_both_faces_J_per_m2": 1.89, "first_layer_above_highest_ceramic_atom_angstrom": 1.6, "first_layer_to_nearest_ceramic_atom": {"Al–O": {"least_angstrom": 1.85, "mean_angstrom": 2.43}, "Al–Co": {"least_angstrom": 2.52, "mean_angstrom": 2.89}, "Al–Pt": {"least_angstrom": 2.56, "mean_angstrom": 2.93}, "Ti–O": {"least_angstrom": 1.91, "mean_angstrom": 2.43}, "Ti–Co": {"least_angstrom": 2.43, "mean_angstrom": 2.87}, "Ti–Pt": {"least_angstrom": 2.58, "mean_angstrom": 2.94}}, "in_the_top_angstrom_of_a_cell_of_the_bare_face": "1 O, 1 Co and 1 Pt", "area_angstrom2": 69.0, "film_principal_strains": [0.052, -0.0518], "angle_as_laid_between_film_shortest_in_plane_bond_and_face_shortest_repeat_degrees": 65.4, "k_mesh": [5, 2, 1], "crystals": ["PtCoO₂ is indexed in R-3m, with a = 2.811 Å, c = 17.763 Å, as DFT relaxed it. It started from the Materials Project's entry mp-19210, which PET-MAD relaxed first.", "TiAl is indexed in P4/mmm, with a = 2.806 Å, c = 4.057 Å, as DFT relaxed it. It started from the Materials Project's entry mp-1953, which PET-MAD relaxed first."], "structure_relaxed_by_PET_MAD": {"cell_angstrom": [[5.623, 0.0, 0.0], [0.0, 12.279, 0.0], [0.0, 0.0, 27.703]], "elements": ["O", "O", "O", "O", "Co", "Co", "Co", "Co", "Pt", "Pt", "Pt", "Pt", "O", "O", "O", "O", "O", "O", "O", "O", "Co", "Co", "Co", "Co", "Pt", "Pt", "Pt", "Pt", "O", "O", "O", "O", "O", "O", "O", "O", "Co", "Co", "Co", "Co", "Pt", "Pt", "Pt", "Pt", "O", "O", "O", "O", "O", "O", "O", "O", "Co", "Co", "Co", "Co", "Pt", "Pt", "Pt", "Pt", "O", "O", "O", "O", "Ti", "Ti", "Ti", "Ti", "Ti", "Al", "Al", "Al", "Al", "Al", "Ti", "Ti", "Ti", "Ti", "Ti", "Al", "Al", "Al", "Al", "Al", "Ti", "Ti", "Ti", "Ti", "Ti", "Al", "Al", "Al", "Al", "Al", "Ti", "Ti", "Ti", "Ti", "Ti", "Al", "Al", "Al", "Al", "Al"], "positions_angstrom": [[5.622, 3.188, 5.5], [5.622, 9.327, 5.5], [2.811, 3.188, 5.5], [2.811, 9.327, 5.5], [1.405, 4.258, 6.016], [1.405, 10.397, 6.016], [4.216, 4.258, 6.016], [4.216, 10.397, 6.016], [5.622, 1.312, 6.072], [5.622, 7.451, 6.072], [2.811, 1.312, 6.072], [2.811, 7.451, 6.072], [5.622, 5.479, 6.495], [5.622, 11.619, 6.495], [2.811, 5.479, 6.495], [2.811, 11.619, 6.495], [1.406, 3.852, 7.828], [1.406, 9.992, 7.828], [4.217, 3.852, 7.828], [4.217, 9.992, 7.828], [0.0, 5.004, 8.325], [0.0, 11.143, 8.325], [2.811, 5.004, 8.325], [2.811, 11.143, 8.325], [1.406, 1.933, 8.358], [1.406, 8.072, 8.358], [4.217, 1.933, 8.358], [4.217, 8.072, 8.358], [1.406, 0.008, 8.867], [1.406, 6.148, 8.867], [4.217, 0.008, 8.867], [4.217, 6.148, 8.867], [0.019, 4.506, 10.17], [-0.008, 10.648, 10.159], [2.826, 4.509, 10.17], [2.804, 10.648, 10.163], [1.427, 5.658, 10.703], [1.392, 11.792, 10.696], [4.238, 5.654, 10.696], [4.21, 11.795, 10.693], [0.009, 2.568, 10.67], [-0.001, 8.711, 10.669], [2.809, 2.574, 10.685], [2.813, 8.71, 10.658], [5.614, 0.663, 11.217], [5.644, 6.799, 11.222], [2.799, 0.657, 11.222], [2.834, 6.803, 11.203], [1.46, 5.12, 12.632], [1.369, 11.265, 12.536], [4.278, 5.127, 12.544], [4.201, 11.271, 12.519], [5.588, 0.074, 13.153], [5.669, 6.252, 13.156], [2.793, 0.074, 13.128], [2.891, 6.236, 13.142], [1.432, 3.18, 13.132], [1.39, 9.352, 13.063], [4.259, 3.2, 13.061], [4.203, 9.363, 13.054], [1.401, 1.222, 13.674], [1.475, 7.401, 13.573], [4.162, 1.254, 13.675], [4.27, 7.434, 13.681], [8.636, 15.062, 15.303], [9.774, 12.622, 15.402], [7.42, 17.454, 15.097], [6.38, 20.006, 15.317], [11.0, 22.535, 15.249], [6.935, 12.645, 15.346], [8.182, 22.556, 15.185], [5.801, 15.192, 15.364], [10.208, 17.515, 15.272], [9.224, 20.097, 15.383], [5.548, 13.538, 17.582], [6.673, 23.338, 17.591], [10.002, 15.977, 17.6], [8.865, 18.427, 17.535], [7.777, 20.898, 17.576], [8.348, 13.512, 17.605], [9.485, 23.311, 17.591], [7.21, 15.981, 17.562], [6.068, 18.4, 17.551], [10.606, 20.895, 17.576], [6.911, 14.35, 19.896], [8.036, 24.173, 19.896], [5.787, 16.806, 19.896], [10.285, 19.261, 19.896], [9.16, 21.717, 19.896], [9.723, 14.35, 19.896], [10.847, 24.173, 19.896], [8.598, 16.805, 19.896], [7.474, 19.261, 19.896], [6.349, 21.717, 19.896], [8.367, 15.144, 22.203], [9.492, 12.689, 22.203], [7.242, 17.6, 22.203], [6.118, 20.056, 22.203], [10.616, 22.512, 22.203], [6.68, 12.689, 22.203], [7.805, 22.512, 22.203], [5.556, 15.144, 22.203], [10.054, 17.6, 22.203], [8.929, 20.056, 22.203]]}, "structure_relaxed_by_DFT": {"cell_angstrom": [[5.623, 0.0, 0.0], [0.0, 12.279, 0.0], [0.0, 0.0, 27.703]], "elements": ["O", "O", "O", "O", "Co", "Co", "Co", "Co", "Pt", "Pt", "Pt", "Pt", "O", "O", "O", "O", "O", "O", "O", "O", "Co", "Co", "Co", "Co", "Pt", "Pt", "Pt", "Pt", "O", "O", "O", "O", "O", "O", "O", "O", "Co", "Co", "Co", "Co", "Pt", "Pt", "Pt", "Pt", "O", "O", "O", "O", "O", "O", "O", "O", "Co", "Co", "Co", "Co", "Pt", "Pt", "Pt", "Pt", "O", "O", "O", "O", "Ti", "Ti", "Ti", "Ti", "Ti", "Al", "Al", "Al", "Al", "Al", "Ti", "Ti", "Ti", "Ti", "Ti", "Al", "Al", "Al", "Al", "Al", "Ti", "Ti", "Ti", "Ti", "Ti", "Al", "Al", "Al", "Al", "Al", "Ti", "Ti", "Ti", "Ti", "Ti", "Al", "Al", "Al", "Al", "Al"], "positions_angstrom": [[5.622, 3.188, 5.5], [5.622, 9.327, 5.5], [2.811, 3.188, 5.5], [2.811, 9.327, 5.5], [1.405, 4.258, 6.016], [1.405, 10.397, 6.016], [4.216, 4.258, 6.016], [4.216, 10.397, 6.016], [5.622, 1.312, 6.072], [5.622, 7.451, 6.072], [2.811, 1.312, 6.072], [2.811, 7.451, 6.072], [5.622, 5.479, 6.495], [5.622, 11.619, 6.495], [2.811, 5.479, 6.495], [2.811, 11.619, 6.495], [1.406, 3.852, 7.828], [1.406, 9.992, 7.828], [4.217, 3.852, 7.828], [4.217, 9.992, 7.828], [0.0, 5.004, 8.325], [0.0, 11.143, 8.325], [2.811, 5.004, 8.325], [2.811, 11.143, 8.325], [1.406, 1.933, 8.358], [1.406, 8.072, 8.358], [4.217, 1.933, 8.358], [4.217, 8.072, 8.358], [1.406, 0.008, 8.867], [1.406, 6.148, 8.867], [4.217, 0.008, 8.867], [4.217, 6.148, 8.867], [0.015, 4.494, 10.164], [-0.011, 10.634, 10.157], [2.824, 4.496, 10.164], [2.8, 10.637, 10.159], [1.423, 5.644, 10.7], [1.389, 11.78, 10.693], [4.237, 5.645, 10.696], [4.206, 11.783, 10.688], [0.005, 2.551, 10.661], [-0.001, 8.696, 10.675], [2.807, 2.558, 10.675], [2.808, 8.698, 10.654], [5.611, 0.646, 11.202], [5.643, 6.784, 11.224], [2.796, 0.643, 11.214], [2.826, 6.789, 11.192], [1.45, 5.102, 12.586], [1.357, 11.247, 12.516], [4.279, 5.106, 12.523], [4.195, 11.255, 12.501], [5.572, 0.06, 13.148], [5.667, 6.213, 13.167], [2.783, 0.047, 13.12], [2.895, 6.192, 13.143], [1.412, 3.161, 13.087], [1.402, 9.324, 13.05], [4.231, 3.166, 13.02], [4.219, 9.336, 13.032], [1.392, 1.198, 13.642], [1.484, 7.357, 13.6], [4.149, 1.228, 13.638], [4.248, 7.408, 13.673], [8.656, 15.139, 15.289], [9.78, 12.661, 15.386], [7.444, 17.552, 15.123], [6.389, 20.032, 15.324], [11.002, 22.557, 15.231], [6.944, 12.686, 15.312], [8.197, 22.6, 15.141], [5.806, 15.251, 15.328], [10.214, 17.575, 15.259], [9.249, 20.132, 15.359], [5.568, 13.588, 17.542], [6.681, 23.384, 17.559], [10.011, 16.027, 17.59], [8.882, 18.479, 17.516], [7.788, 20.938, 17.563], [8.359, 13.556, 17.58], [9.489, 23.355, 17.576], [7.212, 16.025, 17.548], [6.071, 18.453, 17.555], [10.612, 20.941, 17.569], [6.911, 14.416, 19.874], [8.036, 24.24, 19.874], [5.786, 16.872, 19.874], [10.285, 19.328, 19.874], [9.16, 21.784, 19.874], [9.722, 14.416, 19.874], [10.847, 24.24, 19.874], [8.598, 16.872, 19.874], [7.473, 19.328, 19.874], [6.349, 21.784, 19.874], [8.367, 15.211, 22.181], [9.491, 12.755, 22.181], [7.242, 17.667, 22.181], [6.118, 20.123, 22.181], [10.616, 22.579, 22.181], [6.68, 12.755, 22.181], [7.804, 22.579, 22.181], [5.555, 15.211, 22.181], [10.053, 17.667, 22.181], [8.929, 20.123, 22.181]]}, "notes_on_the_results": {"warnings": ["The ceramic itself would cleave for less than the work of adhesion, at 3.78 J/m².", "By PET-MAD's energies of known phases, these two would react, by 1.17 eV an atom. This is their contact before any new phase has grown."]}, "run_times": ["search of a film's placings with PET-MAD (104 atoms): 68 s on 16 vCPUs (AMD EPYC).", "r²SCAN+rVV10 relaxation of a slab, 5 runs (40 to 104 atoms): 22 to 651 s each on 16 vCPUs (AMD EPYC, Intel Xeon)."]}